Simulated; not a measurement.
{"formula": "Ag2SnSe2", "space_group": "C2/c", "property": "band gap", "method": {"name": "HSE06, without phonons or spin–orbit coupling, but for the values that name the coupling", "program": "dft", "known_error": "In our tests on 80 compounds of Cu or Ag, HSE06 missed the measured gap by 0.35 eV on average, and was usually too narrow."}, "notes": ["HSE06's band edges were sought on its k-mesh, at points where the ground state's bands lie at or near their edges, and where its own levels pointed to a narrower gap. So a place that symmetry doesn't fix is usually taken from those bands, and is only rough.", "The change that spin–orbit coupling makes to the gap is from HSE06 made self-consistent with it.", "Coordinates of k are in the reciprocal axes of the conventional cell.", "The remaining notes are on the crystal's structure and ground state.", "r²SCAN+rVV10 puts Cu's and Ag's filled d levels too high, so such a compound's gap is typically 0.6 to 1.1 eV too narrow, and can close."], "caution": "Some of these results are doubtful; see the notes after them.", "structure": {"cell": {"a": 8.434, "b": 12.819, "c": 5.912, "beta": 130.03}, "sites": [["Ag", "8f", 0.1839, 0.0373, 0.0605], ["Sn", "4e", 0, 0.3623, 0.25], ["Se", "4e", 0, 0.1395, 0.25], ["Se", "4e", 0, 0.6464, 0.25]], "relaxed_in": "r²SCAN+rVV10", "starting_structure": "a calculated one from the Alexandria database"}, "values": {"band_gap_eV": 0.07, "gap_type": "indirect", "valence_top_at": "near k = (0.08, 0, 0.46)", "conduction_bottom_at": "near k = (0.96, 0, −0.43)", "least_direct_gap_eV": 0.26, "least_direct_gap_at": "near k = (0.08, 0, 0.45)", "band_gap_with_spin_orbit_eV": 0.0}, "ground_state": {"method": "r²SCAN+rVV10", "program": "dft", "energy_above_hull_meV_per_atom": 164, "band_gap_eV": 0.0, "band_gap_with_spin_orbit_eV": 0.0, "magnetic_order": "none"}, "notes_on_the_results": {"notes": ["With the coupling, any gap is under 0.05 eV."]}, "run_times": {"this_property": ["HSE06 single point with band energies, 14 runs (10 atoms): from 19 s (24 k-points, bands at 14 k-points) to 92 s (45 k-points, bands at 16 k-points) on 16 vCPUs (Intel Xeon), summing to 10 min.", "HSE06 single point, 3 runs (10 atoms): from 19 s (24 k-points) to 29 s (45 k-points) on 16 vCPUs (Intel Xeon), summing to 74 s.", "HSE06+SOC single point with band energies (10 atoms, 45 k-points, bands at 3 k-points): 3.3 min on 32 vCPUs (Intel Xeon).", "Together these used 4.8 vCPU-hours."]}}